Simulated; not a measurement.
{"subject": "Diffusion of one Ir adatom on Ir(111) under 1.5% of biaxial compression", "series": ["Adatoms on Ir(111) under 1.5% of biaxial compression, in which the adatom changes", "Ir adatoms on Ir(111), under strain, in which the biaxial strain changes"], "substrate": "The cell has Ir₆₄ and one adatom, in 10.68 × 10.68 Å at 60°, and is 22.1 Å high. It was cut from the fcc crystal (a = 3.834 Å in r²SCAN+rVV10), with close-packed rows along x, and its lowest 32 atoms are held. The clean slab was relaxed in each semilocal method, also from one random shake, which found nothing lower by over 0.02 eV. No other reconstruction was tried, whatever the real face does.", "method": {"r²SCAN+rVV10": "Plane-wave PAW in the DFT code, with a cutoff of 570 eV (the middle of a smooth one), 3 × 3 k-points centred on Γ, Gaussian smearing of 0.15 eV extrapolated to zero, and a dipole correction. Spin is collinear, with a free moment. Each site and saddle is converged to 0.03 eV/Å on DFT's own forces, and each saddle's DFT curvature along its path is negative or nearly zero, unless a doubt says otherwise. Forces had an SCF tolerance of 1e-6 eV an atom, which is looser than the default. Each energy had the default, and the program's search for lower electronic states.", "PBEsol": "Converged in the same way at its own lattice constant (-0.1%), with a cutoff of 420 eV. Its points began at r²SCAN+rVV10's, and it had no search of its own for other sites or paths.", "RPBE": "Converged in the same way at its own lattice constant (+1.4%), with a cutoff of 420 eV. Its points began at r²SCAN+rVV10's, and it had no search of its own for other sites or paths.", "search": "The learned potential PET-MAD-S v1.6.0, corrected to this case's 10 r²SCAN+rVV10 points, proposed the structures. From 6 unlike places it found 2 sites and traced 1 path between sites, and 4 exchanges with one surface atom, of which DFT followed the lowest if it came within about 0.6 eV of the hops. Every energy here is DFT's, but which sites a saddle joins, and the stability of each point in other directions, rest on that corrected potential.", "left_out": "The energies have no zero-point or thermal part, and no spin–orbit coupling. The cell is neutral, and the surface has no defects but those named."}, "known_errors": ["No measurement on a strained, capped, alloyed or partly covered metal was compared. Against 87 measured barriers on flat faces, mostly of metals, r²SCAN+rVV10's median error is 26% (0.08 eV), more often too high than too low, which misses our mark of 20%. Between cases that share an adatom or a substrate and differ by over 0.1 eV, it has the right order in 169 of 186 pairs, with a mean error of 47% of the mean difference. The measurements have errors too, and those of different laboratories sometimes differ severalfold. On the 67 that all three have, the median errors are 25% in r²SCAN+rVV10, 26% in PBEsol and 19% in RPBE.", "Against 26 measured adsorption energies of metal atoms, nearly all on metals, r²SCAN+rVV10's median error is 26% (0.53 eV; always guessing the measured median gives 15%), and it binds too strongly in 21. That misses our mark of 10%.", "A harder search from other starts, begun on another potential, was made for 24 random cases of this sort. It changed none of 31 barriers by over 0.03 eV, and 2 more had a value in only one of the searches. Rearranged structures are only met by chance, and it met one over 0.1 eV below the usual search's lowest in 1 of those cases. In one its lowest site was 1.6 eV (20%) higher.", "In 15 random cases on flat metals, two more layers with a finer k-mesh and more vacuum changed barriers by a mean of 0.01 eV (2% of their mean size) and at most 0.03 eV, and adsorption energies by a mean of 0.04 eV (1% or less of their mean size) and at most 0.14 eV. In 1 case the larger cell gave no barrier. In one more the two cells' lowest sites were unlike structures, 2.8 eV apart.", "In 11 random cases on flat metals, a wider cell changed barriers by a mean of 0.01 eV (3% of their mean size) and at most 0.07 eV, and adsorption energies by a mean of 0.04 eV (1% of their mean size) and at most 0.11 eV. In one more the two cells' lowest sites were unlike structures, 1.1 eV apart."], "meanings": "An adsorption energy is from the clean slab and the free atom, and is negative where the atom binds. A barrier for hopping is the highest saddle on the lowest route that was found from the adatom's lowest site to a copy of it, less that site's energy. A structure counts as rearranged, and not as a site, if an atom of the slab has left its place, or if the adatom lies over 2 Å below where it would touch the slab from above (by covalent radii).", "energies_eV": {"barrier for hopping, in the easiest direction": {"r²SCAN+rVV10": 0.298, "PBEsol": 0.333, "RPBE": 0.319}, "adsorption energy": {"r²SCAN+rVV10": -5.277, "PBEsol": -5.983, "RPBE": -4.601}}, "agreement_between_methods": ["The barrier for hopping spans 0.035 eV among these 3 methods, or 11% of their mean size.", "The adsorption energy spans 1.382 eV among these 3 methods, or 26% of their mean size.", "They agree on the sign of each energy that more than one of them gives."], "rates_per_second": {"about": "At 25, 100, 250 and 400 °C, for crossing one copy of that saddle from the site that its barrier counts from, by transition-state theory with no tunnelling or recrossing. Every method takes r²SCAN+rVV10's prefactors, which treat the adatom alone, on a held slab, as a quantum harmonic oscillator. The prefactors haven't been checked against measurements, and an error of 0.1 eV in a barrier changes a rate 49-fold at 25 °C and 5.6-fold at 400 °C.", "hopping, in the easiest direction": {"prefactor": "1.9e12, 1.9e12, 1.9e12, 1.9e12 (from vibrations of 2.3, 2.3 and 5.1 THz at the site, and 2.8 and 5.0 THz across the saddle)", "r²SCAN+rVV10": "1.7e7, 1.8e8, 2.5e9, 1.1e10", "PBEsol": "4.4e6, 5.9e7, 1.2e9, 6.0e9", "RPBE": "7.6e6, 9.2e7, 1.6e9, 7.6e9", "fastest_over_slowest": "3.9, 3, 2.2, 1.8"}}, "routes_in_r²SCAN+rVV10": {"barrier for hopping, in the easiest direction": "Routes of this height span the whole plane. On the corrected potential one of them has 2 moves, of 1.5 and 1.5 Å, and advances by (1.3, -2.3) Å."}, "sites_and_saddles_in_r²SCAN+rVV10": {"lowest site": {"place": "an fcc hollow (above no atom of the second layer)", "nearest_neighbours_A": "3 Ir at 2.47", "height_over_the_clean_slab's_outermost_atom_A": 1.98, "most_displaced_atom_of_the_slab": "Ir, by 0.10 Å", "adatom's_Bader_charge_e": -0.05, "adatom's_Hirshfeld_moment_muB": 0.77, "cell's_moment_muB": 1.32, "change_in_the_work_function_eV": -0.58, "atoms_around_the_adatom_A": "Ir 0.00 0.00 0.00; Ir 0.00 1.59 -1.89; Ir 1.37 -0.79 -1.89; Ir -1.38 -0.79 -1.89; Ir -2.69 1.56 -1.97; Ir 2.69 1.56 -1.97; Ir 0.00 -3.11 -1.97"}, "saddle of the hop": {"energy_over_the_lowest_site_eV": 0.298, "place": "a bridge", "nearest_neighbours_A": "2 Ir at 2.41", "height_over_the_clean_slab's_outermost_atom_A": 1.97, "most_displaced_atom_of_the_slab": "Ir, by 0.10 Å", "adatom's_Bader_charge_e": -0.03, "adatom's_Hirshfeld_moment_muB": 1.21, "cell's_moment_muB": 1.74, "change_in_the_work_function_eV": -0.57, "adatom's_rough_share_of_the_motion_along_the_path": 0.94, "atoms_around_the_adatom_A": "Ir 0.00 0.00 0.00; Ir -0.68 -1.25 -1.94; Ir 0.74 1.22 -1.95; Ir -1.97 1.14 -1.91; Ir 2.01 -1.16 -1.91; Ir -0.66 3.48 -1.98; Ir -3.34 -1.17 -1.98; Ir 3.39 1.15 -1.97; Ir 0.69 -3.51 -1.97"}, "other site 1": {"energy_over_the_lowest_site_eV": 0.017, "place": "an hcp hollow (above an atom of the second layer)", "nearest_neighbours_A": "3 Ir at 2.46", "height_over_the_clean_slab's_outermost_atom_A": 1.92, "most_displaced_atom_of_the_slab": "Ir, by 0.11 Å", "adatom's_Bader_charge_e": -0.04, "adatom's_Hirshfeld_moment_muB": 0.92, "cell's_moment_muB": 1.46, "change_in_the_work_function_eV": -0.55, "atoms_around_the_adatom_A": "Ir 0.00 0.00 0.00; Ir -1.40 0.81 -1.85; Ir 0.00 -1.62 -1.85; Ir 1.40 0.81 -1.85; Ir -2.69 -1.56 -1.92; Ir 0.00 3.11 -1.92; Ir 2.69 -1.56 -1.92; Ir 0.00 0.00 -4.11"}}, "clean_surface": {"work_function_eV": {"r²SCAN+rVV10": 5.59, "PBEsol": 5.59, "RPBE": 5.32}, "top_layer's_d_band_centre_from_the_Fermi_level_eV": {"r²SCAN+rVV10": {"Ir": -2.44}}}, "free_atom": {"moment_muB": {"r²SCAN+rVV10": 3.0, "PBEsol": 3.0, "RPBE": 3.0}}, "run_times": ["r²SCAN+rVV10 relaxation of a bulk metal in the DFT code (1 atoms): 12 s on 8 vCPUs (AMD EPYC).", "r²SCAN+rVV10 relaxation of a clean slab (64 atoms): 509 s on 16 vCPUs (AMD EPYC).", "search for sites and paths on the learned potential PET-MAD-S v1.6.0 (65 atoms): 195 s on 8 vCPUs (AMD EPYC).", "r²SCAN+rVV10 single points that steer the search in the DFT code, 2 runs (65 atoms): 117 to 225 s each on 16 vCPUs (AMD EPYC).", "search for sites and paths on the learned potential PET-MAD-S v1.6.0, corrected to the DFT points so far, 2 runs (65 atoms): 112 to 215 s each on 8 vCPUs (AMD EPYC).", "r²SCAN+rVV10 points that settle a minimum, and its search for lower states, in the DFT code, 2 runs (65 atoms): 791 to 1,149 s each on 16 vCPUs (AMD EPYC).", "r²SCAN+rVV10 points that settle a saddle, and its search for lower states, in the DFT code (65 atoms): 577 s on 16 vCPUs (AMD EPYC).", "r²SCAN+rVV10 single point of a clean slab, with the search for lower states, in the DFT code (64 atoms): 495 s on 16 vCPUs (AMD EPYC).", "r²SCAN+rVV10 states of a free atom in the DFT code (1 atoms): 242 s on 8 vCPUs (AMD EPYC).", "r²SCAN+rVV10 single points for the adatom's vibrations in the DFT code, 2 runs (65 atoms): 813 to 1,306 s each on 16 vCPUs (AMD EPYC, Intel Xeon).", "PBEsol relaxation of a bulk metal in the DFT code (1 atoms): 8 s on 8 vCPUs (AMD EPYC).", "PBEsol relaxation of a clean slab, 2 runs (64 atoms): 13 to 184 s each on 16 vCPUs (AMD EPYC).", "PBEsol single point of a clean slab, with the search for lower states, in the DFT code (64 atoms): 207 s on 16 vCPUs (AMD EPYC).", "PBEsol states of a free atom in the DFT code (1 atoms): 30 s on 8 vCPUs (AMD EPYC).", "PBEsol points that settle a minimum, and its search for lower states, in the DFT code, 2 runs (65 atoms): 230 to 254 s each on 16 vCPUs (AMD EPYC).", "PBEsol points that settle a saddle, and its search for lower states, in the DFT code (65 atoms): 404 s on 16 vCPUs (AMD EPYC).", "RPBE relaxation of a bulk metal in the DFT code (1 atoms): 9 s on 8 vCPUs (AMD EPYC).", "RPBE relaxation of a clean slab, 2 runs (64 atoms): 23 to 199 s each on 16 vCPUs (AMD EPYC, Intel Xeon).", "RPBE single point of a clean slab, with the search for lower states, in the DFT code (64 atoms): 252 s on 16 vCPUs (Intel Xeon).", "RPBE states of a free atom in the DFT code (1 atoms): 49 s on 8 vCPUs (AMD EPYC).", "RPBE points that settle a minimum, and its search for lower states, in the DFT code, 2 runs (65 atoms): 356 to 486 s each on 16 vCPUs (AMD EPYC, Intel Xeon).", "RPBE points that settle a saddle, and its search for lower states, in the DFT code (65 atoms): 556 s on 16 vCPUs (AMD EPYC)."]}